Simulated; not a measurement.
{"formula": "Ga(IO3)3", "space_group": "P6_3", "property": "point defect", "of": {"defect": "interstitial Li"}, "method": {"name": "HSE06 supercell at one k-point, with the atoms held where r²SCAN left them after a search in PBEsol, and corrected for its size", "program": "VASP 6.6.1, with our DFT code for the band gap and the permittivities, and pydefect 0.10.1 for the correction"}, "notes": ["Charges from +1 to −1 were calculated, in a supercell of 78 atoms whose images lie 10.6 Å apart. There, at one mean-value k-point, away from Γ, VASP relaxed seven defect structures with PBEsol, and then, with r²SCAN, the best at each charge that the defect held. A relaxation stops, often at its first step in the second functional, once it is predicted to gain under 4 meV more in the first or 8 meV in the second, and that gain is counted. One that runs out of steps may have up to 50 meV left. The size correction (after Kumagai and Oba) uses a static permittivity of 6.7 to 8.8 by axis.", "Only its likeliest places were calculated, so a lower one may have been missed. Only the nearest neighbours are listed, so longer bonds may be left out.", "The remaining notes are on the crystal's structure and ground state.", "The gap in r²SCAN is typically 20 to 30% too narrow, by our tests."], "caution": "Some of these results are doubtful; see the notes after them.", "structure": {"cell": {"a": 9.128, "c": 5.308}, "sites": [["Ga", "2b", "1/3", "2/3", 0], ["I", "6c", 0.0226, 0.3364, 0.642], ["O", "6c", 0.0482, 0.2207, 0.8928], ["O", "6c", 0.127, 0.5498, 0.7894], ["O", "6c", 0.1915, 0.7128, 0.2283]], "relaxed_in": "r²SCAN", "starting_structure": "a measured one from the Crystallography Open Database"}, "values": {"host_band_gap_eV": 4.91, "stable_charges": null, "transition_levels": null}, "ground_state": {"method": "r²SCAN", "program": "our DFT code", "energy_above_hull_meV_per_atom": 0, "magnetic_order": "none"}, "notes_on_the_results": {"notes": ["VASP then ran HSE06 on three of the defect's structures and on the perfect cell, with the atoms held. Those are the states that were stable in r²SCAN or might become so, and the hybrid hasn't tested any other charge. The valence-band top is the perfect cell's highest level, moved by r²SCAN's step from its k-point to the true top, and the gap of 4.9 eV is HSE06's by our DFT code. These values leave out spin–orbit coupling, which narrows the ground state's gap by 0.06 eV.", "The study in r²SCAN has these doubts. A charge more negative than 0 would be unusual for this defect, and isn't counted. By this method an electron also traps itself in the perfect crystal, by 0.92 eV, so no more than the rest of its depth binds it to the defect. Whether a charge more negative than 0 is stable isn't known, since that turns on an energy that this method can't give. The hybrid ran only on its structures, so a level beside a charge of −1 isn't settled here either.", "As the Fermi level rises through the gap, the defect's charge seems to go from +1 to −1. (+1/−1) isn't settled, and came out 3.55 eV above the valence-band top and 1.35 eV below the conduction-band bottom. It takes more than one electron at once (negative U), and there the charge 0 lies 0.70 eV higher.", "Counting from the valence-band top, the study from r²SCAN's energies, in the same gap, has (+1/0) at 3.54 eV; (0/−1) at 3.63 eV. That study's energy at a charge of 0 isn't plain r²SCAN's, whose self-interaction tends to spread a carrier. The trapped electron's energy is taken from its orbital, as calculated in the same structure without that carrier. Not all of that study's levels are settled.", "At a charge of +1, it has 6 O at 2.13 to 2.18 Å. At a charge of −1, it has 6 O at 2.03 to 2.38 Å, and one O atom has moved 1.0 Å off its site.", "At a charge of −1, HSE06 leaves a force of 0.7 eV/Å, net of any in the perfect cell, on an atom, so that state might gain up to some tenths of an eV by relaxing. With self-interaction taken out, the study in r²SCAN traps an electron 1.37 eV from the conduction-band bottom, at a charge of 0. Methods can differ by half an eV or more on such a carrier, even on one structure.", "At a charge of −1 the defect has more electrons than its kind usually holds. The extra electrons may be trapped on the host's atoms beside it, and no run shows whether they would be lower if trapped far away.", "HSE06 often makes so wide a gap too narrow, by a few tenths of an eV or, in the widest, by over 2 eV, so levels may lie further from one edge or both than is given, and one just inside the true gap may be missed."], "on_the_method": {"known_error": "This sort of defect wasn't checked systematically, but donors' levels deeper than 0.1 eV were 0.3 eV from measured ones on average, and anion vacancies' 0.5 eV."}}, "run_times": {"this_property": ["Our DFT code, r²SCAN single point (26 atoms, 45 k-points): 16 s on 4 vCPUs (AMD EPYC).", "Our DFT code, HSE06 single point with band energies (26 atoms, 16 k-points, bands at 2 k-points): 63 s on 16 vCPUs (AMD EPYC).", "Our DFT code, r²SCAN single point with band energies (26 atoms, 96 k-points, bands at 4 k-points): 23 s on 4 vCPUs (AMD EPYC).", "Our DFT code, r²SCAN DFPT Γ-point phonons, permittivity and Born charges with their ground state (26 atoms, 45 k-points, further k-points of its own for the field's response): 76 s on 16 vCPUs (AMD EPYC).", "pydefect, finite-size charge corrections, 12 runs: 2 to 3 s each on 4 vCPUs, summing to 29 s.", "Its runs, timed or not, include those on the perfect crystal, and the semilocal search for the defect's structures."]}}